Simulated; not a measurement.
{"formula": "CoFeRh4S8", "space_group": "F-43m", "property": "magnetic ordering temperature, exchange couplings and magnons", "method": {"name": "r²SCAN linear response, with a classical Monte Carlo", "program": "The DFT code and UppASD 6.0.2", "known_error": "On insulators it came within a fifth of the measured ordering temperature for 10 of 16 in our first test, but within a quarter for only 3 of 11 in a second, where it gave 0.5 to 5 times the measured one."}, "notes": ["The spins are turned slightly, with all the electrons free to relax, and the energy is mapped on E = −Σ J e·e over pairs of unit vectors, so a positive J favours parallel spins.", "The response is on a k-mesh of 125 points, with 152 empty bands and a smearing of 0.05 eV.", "The Curie–Weiss temperature is much rougher than an ordering temperature, and can have the wrong sign where couplings compete.", "The remaining notes are on the crystal's structure and ground state.", "r²SCAN's large moments can open a gap in a chalcogenide or pnictide of Fe, Co or Ni that is really a metal, as FeSe is, though a real gap may also be over twice as wide.", "r²SCAN can choose the wrong magnetic order, or give one to a crystal that really has none."], "caution": "The crystal's structure or ground state is in some doubt; see the notes after the results.", "structure": {"cell": {"a": 9.857}, "sites": [["Co", "4a", 0, 0, 0], ["Fe", "4c", 0.25, 0.25, 0.25], ["Rh", "16e", 0.625, 0.625, 0.625], ["S", "16e", 0.385, 0.385, 0.385], ["S", "16e", 0.8658, 0.8658, 0.8658]], "relaxed_in": "r²SCAN", "starting_structure": "a calculated one from the Alexandria database"}, "values": {"curie_temperature_K": null}, "ground_state": {"method": "r²SCAN", "program": "dft", "energy_above_hull_meV_per_atom": 0, "magnetic_order": "ferrimagnetic"}, "notes_on_the_results": {"notes": ["Since this calculation closes the gap, none of the figures below is given as a value.", "In this calculation it is a metal, although the ground state has a gap, so what follows are a metal's couplings and may be far from the insulator's. Its spins are Co 2.71 and Fe 3.71 μB, with what they induce around them.", "The chief couplings in meV, each with the first atom's number of such neighbours and how their spins lie: Co–Fe −11.7 (4 at 4.27 Å, opposed), −1.0 (12 at 8.17 Å, opposed); Fe–Fe +1.5 (12 at 6.97 Å, parallel).", "All of one atom's couplings add up to: Co +59.7, Fe +80.2 meV. In such a sum each counts as positive where it favours this order. The model fades them out between 7 and 14 Å, and each sum is of the faded ones, though the chief couplings are given whole. In the model, parallel spins lie 59 meV per spin above this order, with the structure held.", "In the model this order is stable against every small turn, so no spiral, canting or other order lies lower.", "In a classical Monte Carlo (UppASD) it orders at 217 K, against 274 K in mean field. The Curie–Weiss temperature is −162 K. In a ferrimagnet the Curie–Weiss temperature describes only the susceptibility far above the transition, and says little about the transition itself.", "Magnons, by UppASD's linear spin-wave theory without anisotropy: their band is 46 meV wide, and the stiffness D of ħω = Dq² is 1530 meV Å². That is an exchange stiffness A of 2.6 pJ/m. The higher magnons would be broadened by the electrons' spin flips.", "The remaining notes are on the crystal's structure and ground state.", "A distortion to a lower symmetry strains the crystal by up to 0.2% and shifts atoms by up to 0.01 Å, which is averaged out in the structure that is given."]}, "run_times": {"this_property": ["r²SCAN single point (14 atoms, 75 k-points, spin-polarised, light settings): 18 s on 4 vCPUs (AMD EPYC).", "r²SCAN single point with exchange couplings (14 atoms, 5×5×5 k-mesh, spin-polarised): 2.0 min on 16 vCPUs (AMD EPYC).", "UppASD, classical Heisenberg Monte Carlo temperature scan with the model's ground state and spin waves (2 spins and 98 couplings per cell, supercells of some thousands of spins): 27 s on 16 vCPUs (AMD EPYC).", "Together these used 41 vCPU-minutes."]}}